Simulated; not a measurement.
{"material": "amorphous SiO₂/largely crystalline HfO₂ with an oxide layer of 75% Mg and 25% W", "family": "dipole layers between amorphous silica and largely crystalline hafnia", "design": {"dopant": "Mg", "codopant": "W", "share": 25}, "added_cations_1e14_per_cm2": {"Mg": 5.44, "W": 1.81}, "method": "Learned potentials made this structure. NEP89 quenched the two films, and PET-MAD relaxed them, and then, with every mass set to 25 u, melted the middle of the stack at 5000 K, held it at 3200 K for 4.5 ps, cooled it to 1400 K in 9 ps and then to 100 K, and relaxed it. r²SCAN at 500 eV (PAW, Γ point, dipole correction) then relaxed it for up to 12 steps, towards 0.12 eV/Å. Atoms tagged 0 stayed where the potentials put them, and those tagged 2 moved as one body. The undoped stacks' and crystalline oxides' values were calculated beforehand in the DFT code, with the same PAW files. A threshold shift is the vacuum step of a blank, which is the same stack with a layer of HfO₂, less this stack's.", "check_against_measurements": "This method missed its check: for six elements, differences between mean shifts were 0.32 V off, where 0.25 was allowed and predicting no change gives 0.44. That supports a large change's direction, and not its size. The other quantities are unchecked. No measured shift was compared for W.", "limits": "There is no silicon channel, gate metal or fixed charge, and the layer was put at the interface by hand. The potentials have no explicit long-range electrostatics. PET-MAD's energies favour large dipoles more than r²SCAN's do, so it probably exaggerates differences between layers. The slab's free faces can set its gap. The melt's height is fixed by an assumed volume for each oxide, which the added thickness mostly repeats.", "note": "This is one small glass. Its step scatters from glass to glass by 0.6 to 1.2 V, depending on the layer, so only the mean of many is a prediction. A state's shares are as the DFT code divides it among the atoms, and another division would give other shares.", "zero_of_the_shifts": "The blank only adds HfO₂ to HfO₂, which should shift nothing, yet its vacuum step lies 0.26 ± 0.05 V from that of the stack with no layer, for an unknown cause. So the zero of these shifts is unsure by about that much, and those from the blank were mostly more negative than the measured ones. This layer's mean shift is negative from the blank and positive from the stack with no layer, so the calculation doesn't show which way it moves a threshold.", "threshold_shift_of_all_cells_V": {"mean": -0.252, "standard_error": 0.067, "cells": 127, "mean_from_the_stack_with_no_layer": 0.016}, "r2SCAN": {"vacuum_step_hafnia_less_silica_eV": -1.183, "slab_gap_eV": 3.076, "highest_filled_state_shares": {"O": 0.95, "Si": 0.04, "Hf": 0.0, "Mg": 0.01, "W": 0.0}, "lowest_empty_state_shares": {"O": 0.37, "Si": 0.0, "Hf": 0.07, "Mg": 0.01, "W": 0.55}, "threshold_shift_V": -0.361, "largest_force_left_eV_per_angstrom": 0.103, "dopants": {"Mg": {"effective_coordination_number": 4.25, "oxygen_bond_angstrom": 2.022, "share_of_its_oxygens_on_Si": 0.57, "share_of_its_oxygens_on_Hf": 0.65}, "W": {"effective_coordination_number": 4.85, "oxygen_bond_angstrom": 1.854, "share_of_its_oxygens_on_Si": 0.0, "share_of_its_oxygens_on_Hf": 0.91}}, "Si_O_Si_bridges": 41, "oxygens_on_one_Si": 14, "O_O_bonds": 0}, "structure_from_the_learned_potentials": {"cell_angstrom": [10.5, 10.5, 29.0], "elements": "O Si Si Si O O O Si O O O O O O O Si O O Si Si O O Si O O Si O O Si O Si O Si O Si O O O Si O O O O O Si Si O O O Si O O O O Si O O Si O O O O O Si O Si O Si Si Si O O O O O Hf O Hf O O Hf Hf Hf Hf Hf O O O Hf O O O O Hf O Hf O O O O O O O O O O O O O Hf O Hf Hf O Hf Hf O O O O Hf Hf O O O Hf O O Hf O Hf Hf Hf O O O Hf O O O O Hf O O O Mg O O O O Mg Mg O O Mg O O Mg O W O Mg O W", "tags": "11101010011010101100010010001110100001111110111101101010100001010011101011112111111121212122222122121222122212212221111121112221112222112212212111111111111111111111", "positions_angstrom": [[10.137, 1.058, 12.203], [7.622, 8.85, 10.458], [2.07, 8.095, 11.786], [6.634, 8.382, 7.643], [4.453, 4.54, 10.706], [3.826, 2.789, 8.958], [9.042, 9.707, 10.729], [9.465, 2.589, 8.411], [0.504, 2.255, 7.947], [1.563, 7.14, 13.022], [3.698, 8.312, 11.913], [0.215, 10.23, 7.904], [2.832, 1.353, 13.558], [9.564, 5.928, 6.223], [2.139, 3.25, 11.07], [0.152, 10.073, 6.269], [9.923, 3.643, 12.433], [5.489, 6.791, 10.726], [8.408, 1.641, 5.974], [4.251, 2.934, 7.418], [5.741, 6.997, 7.645], [8.157, 7.345, 10.313], [5.97, 5.375, 7.566], [7.142, 5.053, 6.502], [1.96, 5.185, 9.301], [5.689, 0.572, 6.236], [8.088, 7.968, 7.1], [10.138, 7.206, 8.534], [0.008, 10.345, 11.165], [1.814, 8.921, 14.938], [5.906, 5.242, 10.463], [8.391, 1.663, 7.609], [3.051, 3.935, 9.996], [6.766, 9.087, 9.085], [2.854, 0.858, 6.282], [1.548, 0.157, 5.61], [4.211, 0.313, 5.566], [0.992, 0.537, 10.083], [0.727, 6.304, 9.58], [7.382, 5.02, 11.231], [6.539, 8.912, 11.722], [9.919, 0.431, 15.424], [8.59, 6.844, 15.956], [4.683, 4.481, 7.119], [6.838, 2.544, 13.515], [5.297, 7.785, 12.002], [4.843, 10.038, 15.43], [9.301, 2.384, 10.026], [3.076, 2.492, 6.357], [9.272, 2.402, 11.66], [1.546, 7.501, 10.38], [6.43, 4.784, 9.002], [10.083, 5.637, 10.552], [9.149, 4.119, 8.014], [8.655, 6.102, 11.182], [2.651, 0.53, 7.892], [9.369, 4.449, 15.181], [9.586, 7.378, 7.0], [9.504, 0.503, 5.575], [8.792, 3.213, 5.575], [6.974, 1.133, 5.385], [9.923, 8.426, 14.389], [6.045, 9.573, 6.73], [0.872, 7.697, 14.386], [5.433, 1.809, 7.273], [8.686, 4.574, 6.52], [4.462, 2.32, 15.553], [4.034, 2.374, 13.981], [9.825, 5.762, 15.992], [1.196, 0.878, 8.526], [7.731, 2.253, 12.164], [10.424, 8.464, 6.103], [8.159, 2.586, 19.921], [4.64, 4.7, 19.115], [2.079, 0.662, 16.284], [8.345, 6.776, 18.247], [10.115, 1.236, 21.8], [2.67, 4.199, 19.501], [4.805, 10.191, 19.616], [7.866, 8.812, 17.561], [4.718, 3.416, 17.105], [9.943, 3.831, 19.382], [9.855, 9.296, 19.546], [6.699, 1.039, 19.429], [6.615, 5.015, 23.188], [10.344, 10.454, 17.909], [4.866, 8.967, 23.553], [2.91, 2.884, 17.954], [4.866, 7.599, 22.082], [1.1, 9.452, 12.05], [3.11, 3.765, 21.602], [6.614, 6.483, 21.794], [10.118, 3.764, 21.605], [10.114, 5.014, 23.191], [3.113, 1.236, 21.797], [9.507, 2.423, 15.651], [4.862, 3.718, 23.553], [1.367, 8.964, 23.554], [2.183, 0.073, 19.288], [10.114, 6.484, 21.798], [0.71, 6.404, 15.393], [1.367, 3.717, 23.565], [1.364, 0.906, 23.615], [8.364, 0.91, 23.614], [5.529, 7.943, 16.784], [8.361, 6.162, 23.612], [6.622, 3.762, 21.605], [4.866, 0.908, 23.607], [5.263, 2.388, 20.027], [4.865, 2.349, 22.081], [6.622, 9.012, 21.599], [1.259, 0.546, 14.452], [1.364, 7.598, 22.079], [1.364, 6.16, 23.612], [8.365, 7.601, 22.08], [9.443, 9.169, 16.363], [4.463, 7.573, 19.884], [8.638, 7.733, 19.949], [0.914, 5.13, 19.742], [3.245, 8.481, 17.857], [10.115, 10.261, 23.185], [1.33, 1.395, 18.037], [8.302, 10.468, 19.842], [1.468, 8.119, 19.964], [3.116, 6.484, 21.798], [6.617, 10.264, 23.184], [10.117, 9.013, 21.598], [6.539, 3.056, 17.881], [6.61, 4.192, 19.546], [10.238, 7.959, 17.835], [1.364, 2.351, 22.089], [8.367, 2.353, 22.086], [3.114, 10.26, 23.184], [8.37, 3.718, 23.563], [9.93, 5.408, 17.584], [6.367, 0.42, 17.501], [3.114, 5.013, 23.189], [6.618, 1.235, 21.794], [8.441, 5.126, 19.61], [4.866, 6.161, 23.615], [8.368, 8.967, 23.555], [4.542, 6.551, 18.007], [3.114, 9.012, 21.597], [4.763, 5.21, 16.286], [6.638, 4.147, 13.764], [3.152, 9.506, 16.204], [2.698, 5.781, 18.123], [1.195, 2.571, 19.859], [3.533, 3.892, 13.671], [10.206, 2.684, 17.583], [7.944, 7.699, 14.006], [8.513, 4.645, 13.41], [8.788, 6.457, 12.76], [7.57, 9.363, 15.09], [5.02, 5.24, 14.224], [5.403, 1.87, 13.238], [0.661, 2.48, 14.561], [1.554, 3.424, 12.878], [6.516, 6.048, 18.382], [3.346, 9.167, 19.592], [5.667, 7.068, 13.414], [1.093, 6.73, 18.567], [7.76, 2.068, 14.778], [6.263, 9.516, 16.354]]}, "structure_after_r2SCAN": {"cell_angstrom": [10.5, 10.5, 29.0], "elements": "O Si Si Si O O O Si O O O O O O O Si O O Si Si O O Si O O Si O O Si O Si O Si O Si O O O Si O O O O O Si Si O O O Si O O O O Si O O Si O O O O O Si O Si O Si Si Si O O O O O Hf O Hf O O Hf Hf Hf Hf Hf O O O Hf O O O O Hf O Hf O O O O O O O O O O O O O Hf O Hf Hf O Hf Hf O O O O Hf Hf O O O Hf O O Hf O Hf Hf Hf O O O Hf O O O O Hf O O O Mg O O O O Mg Mg O O Mg O O Mg O W O Mg O W", "tags": "11101010011010101100010010001110100001111110111101101010100001010011101011112111111121212122222122121222122212212221111121112221112222112212212111111111111111111111", "positions_angstrom": [[10.038, 0.999, 12.166], [7.598, 8.794, 10.448], [2.006, 8.06, 11.763], [6.634, 8.382, 7.643], [4.413, 4.509, 10.708], [3.826, 2.789, 8.958], [9.014, 9.649, 10.692], [9.465, 2.589, 8.411], [0.504, 2.255, 7.947], [1.423, 7.078, 12.936], [3.636, 8.256, 11.896], [0.215, 10.23, 7.904], [2.59, 1.263, 13.387], [9.564, 5.928, 6.223], [2.048, 3.222, 10.994], [0.152, 10.073, 6.269], [9.75, 3.587, 12.365], [5.444, 6.757, 10.674], [8.408, 1.641, 5.974], [4.251, 2.934, 7.418], [5.741, 6.997, 7.645], [8.115, 7.286, 10.261], [5.97, 5.375, 7.566], [7.142, 5.053, 6.502], [1.958, 5.184, 9.262], [5.689, 0.572, 6.236], [8.088, 7.968, 7.1], [10.138, 7.206, 8.534], [-0.036, 10.309, 11.119], [1.55, 8.836, 14.832], [5.866, 5.202, 10.457], [8.391, 1.663, 7.609], [3.011, 3.921, 9.977], [6.766, 9.087, 9.085], [2.854, 0.858, 6.282], [1.548, 0.157, 5.61], [4.211, 0.313, 5.566], [0.973, 0.524, 10.08], [0.72, 6.291, 9.55], [7.351, 4.968, 11.212], [6.516, 8.823, 11.72], [9.666, 0.368, 15.221], [8.285, 6.752, 15.745], [4.683, 4.481, 7.119], [6.605, 2.42, 13.371], [5.231, 7.729, 11.96], [4.572, 9.889, 15.151], [9.246, 2.319, 9.995], [3.076, 2.492, 6.357], [9.136, 2.324, 11.615], [1.527, 7.498, 10.333], [6.43, 4.784, 9.002], [10.08, 5.612, 10.516], [9.149, 4.119, 8.014], [8.641, 6.054, 11.13], [2.651, 0.53, 7.892], [9.067, 4.356, 15.013], [9.586, 7.378, 7.0], [9.504, 0.503, 5.575], [8.792, 3.213, 5.575], [6.974, 1.133, 5.385], [9.69, 8.368, 14.224], [6.045, 9.573, 6.73], [0.627, 7.618, 14.261], [5.433, 1.809, 7.273], [8.686, 4.574, 6.52], [4.219, 2.163, 15.385], [3.814, 2.25, 13.81], [9.518, 5.675, 15.809], [1.196, 0.878, 8.526], [7.583, 2.147, 12.062], [10.424, 8.464, 6.103], [7.798, 2.508, 19.736], [4.298, 4.605, 18.916], [1.815, 0.573, 16.135], [7.993, 6.688, 18.042], [9.74, 1.146, 21.596], [2.326, 4.106, 19.301], [4.429, 10.097, 19.444], [7.547, 8.73, 17.353], [4.379, 3.282, 16.934], [9.594, 3.745, 19.195], [9.458, 9.228, 19.349], [6.295, 0.942, 19.226], [6.24, 4.925, 22.984], [9.995, 10.385, 17.718], [4.491, 8.877, 23.349], [2.557, 2.798, 17.752], [4.491, 7.509, 21.878], [1.039, 9.422, 12.025], [2.735, 3.675, 21.399], [6.239, 6.393, 21.59], [9.743, 3.674, 21.402], [9.739, 4.924, 22.987], [2.737, 1.146, 21.593], [9.259, 2.35, 15.475], [4.487, 3.628, 23.349], [0.992, 8.874, 23.35], [1.82, -0.034, 19.1], [9.738, 6.394, 21.594], [0.417, 6.308, 15.232], [0.992, 3.627, 23.361], [0.989, 0.816, 23.411], [7.989, 0.82, 23.41], [5.214, 7.824, 16.574], [7.986, 6.072, 23.408], [6.246, 3.672, 21.401], [4.49, 0.818, 23.403], [4.874, 2.295, 19.825], [4.49, 2.259, 21.878], [6.247, 8.922, 21.395], [1.006, 0.47, 14.284], [0.989, 7.508, 21.876], [0.988, 6.07, 23.408], [7.99, 7.511, 21.876], [9.156, 9.116, 16.178], [4.1, 7.469, 19.692], [8.259, 7.654, 19.742], [0.575, 5.037, 19.555], [2.923, 8.388, 17.659], [9.74, 10.171, 22.982], [1.008, 1.306, 17.851], [7.922, 10.399, 19.629], [1.132, 8.008, 19.763], [2.741, 6.394, 21.594], [6.242, 10.174, 22.98], [9.742, 8.923, 21.394], [6.196, 2.926, 17.719], [6.273, 4.105, 19.358], [9.892, 7.881, 17.652], [0.989, 2.261, 21.885], [7.992, 2.263, 21.883], [2.739, 10.17, 22.98], [7.995, 3.628, 23.36], [9.6, 5.332, 17.401], [5.948, 0.268, 17.32], [2.738, 4.923, 22.985], [6.243, 1.145, 21.591], [8.1, 5.045, 19.404], [4.491, 6.071, 23.411], [7.993, 8.877, 23.352], [4.204, 6.45, 17.803], [2.739, 8.922, 21.394], [4.456, 5.076, 16.121], [6.38, 4.024, 13.586], [2.902, 9.445, 16.035], [2.358, 5.684, 17.918], [0.848, 2.473, 19.669], [3.332, 3.782, 13.544], [9.889, 2.599, 17.401], [7.699, 7.61, 13.856], [8.234, 4.568, 13.236], [8.722, 6.387, 12.707], [7.312, 9.293, 14.904], [4.802, 5.122, 14.105], [5.178, 1.745, 13.05], [0.46, 2.416, 14.454], [1.385, 3.35, 12.791], [6.173, 5.952, 18.19], [2.976, 9.056, 19.397], [5.588, 6.97, 13.347], [0.748, 6.63, 18.365], [7.481, 1.964, 14.66], [5.961, 9.392, 16.137]]}, "run_times": ["melt and quench of 2 cells with the learned potential PET-MAD, 64 runs (164 atoms): 1,999 to 5,488 s each on 4 vCPUs (AMD EPYC, Intel Xeon).", "r²SCAN relaxation, 128 runs (164 atoms): 104 to 896 s each on 16 vCPUs (AMD EPYC, Intel Xeon).", "HSE06 single point, 4 runs (164 atoms): 408 to 715 s each on 16 vCPUs (AMD EPYC, Intel Xeon)."]}